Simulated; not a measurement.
{"formula": "Y2Mg17", "space_group": "R-3m", "property": "electric field gradients and quadrupole couplings", "method": {"name": "r²SCAN", "program": "dft", "known_error": "In our tests on 74 crystals, 83 quadrupole couplings of various elements lay typically 10% from the measured ones, and within 25% four times in five, though small ones can be far off."}, "notes": ["The gradients are for atoms at rest. Vzz is the tensor's principal value of largest size. A coupling is the size of eQVzz/h, for the isotope's tabulated quadrupole moment Q (Stone, IAEA, INDC(NDS)-0833, 2021). A site's number counts its element's sites in the structure's order."], "caution": "Some of these results are doubtful; see the notes after them.", "values": {"sites": {"Y": {"Vzz_1e21_V_per_m2": 0.8, "asymmetry": 0.0}, "Mg1": {"Vzz_1e21_V_per_m2": -0.22, "asymmetry": 0.0, "Vzz_axis": "along c (towards a neighbouring Mg)", "isotope": "25Mg", "quadrupole_coupling_size_MHz": 1.08, "highest_NQR_line_MHz": 0.324}, "Mg2": {"Vzz_1e21_V_per_m2": 0.37, "asymmetry": 0.33, "Vzz_axis": "towards a neighbouring Mg", "isotope": "25Mg", "quadrupole_coupling_size_MHz": 1.77, "highest_NQR_line_MHz": 0.52}, "Mg3": {"Vzz_1e21_V_per_m2": 0.64, "asymmetry": 0.67, "Vzz_axis": "at right angles to c", "isotope": "25Mg", "quadrupole_coupling_size_MHz": 3.07, "highest_NQR_line_MHz": 0.858}, "Mg4": {"Vzz_1e21_V_per_m2": -0.68, "asymmetry": 0.38, "Vzz_axis": "at right angles to c", "isotope": "25Mg", "quadrupole_coupling_size_MHz": 3.29, "highest_NQR_line_MHz": 0.961}}}, "structure": {"cell": {"a": 10.183, "c": 15.167}, "sites": [["Y", "6c", 0, 0, 0.3295], ["Mg", "6c", 0, 0, 0.0992], ["Mg", "9d", 0.5, 0, 0.5], ["Mg", "18f", 0.3044, 0, 0], ["Mg", "18h", 0.1628, 0.8372, 0.4855]], "relaxed_in": "r²SCAN", "starting_structure": "a calculated one from the Alexandria database"}, "ground_state": {"method": "r²SCAN", "program": "dft", "energy_above_hull_meV_per_atom": 14, "magnetic_order": "none"}, "notes_on_the_results": {"notes": ["At Mg1, a coarser mesh of k-points changes the gradient by 7%.", "At Y, a coarser mesh of k-points may change the gradient by up to a quarter, or by 0.04 × 10²¹ V/m² where it is small."]}, "run_times": {"this_property": ["r²SCAN single point with electric field gradients, 2 runs (19 atoms): 10 s (200 k-points) and 15 s (500 k-points) on 16 vCPUs (AMD EPYC)."]}}